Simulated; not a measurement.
{"formula": "Sr2NiAgAs2", "space_group": "P-6m2", "property": "electric field gradients and quadrupole couplings", "method": {"name": "r²SCAN", "program": "dft", "known_error": "In our tests on 74 crystals, none a known magnet or with a U, 83 quadrupole couplings lay typically 10% from the measured ones, but small ones can be far off, and in four salts with nearly degenerate d orbitals Fe's Mössbauer splittings were mostly 1.6 to 3 times too large."}, "notes": ["The gradients are for atoms at rest. Vzz is the tensor's principal value of largest size. A coupling is the size of eQVzz/h, for the isotope's tabulated quadrupole moment Q (Stone, IAEA, INDC(NDS)-0833, 2021). A site's number counts its element's sites in the structure's order.", "The gradients are those of the magnetic state, whose order, uneven filling of the orbitals or slight distortion can give a site a gradient or an asymmetry that the structure's symmetry forbids. Where it makes a site's atoms differ, the largest is given. An NQR line leaves out the hyperfine field of that order, which would split it."], "caution": "Some of these results are doubtful; see the notes after them.", "values": {"sites": {"Sr": {"Vzz_1e21_V_per_m2": -1.75, "asymmetry": 0.0, "isotope": "87Sr", "quadrupole_coupling_size_MHz": 12.9, "highest_NQR_line_MHz": 2.15}, "Ni": {"Vzz_1e21_V_per_m2": null}, "Ag": {"Vzz_1e21_V_per_m2": 20.6, "asymmetry": 0.0}, "As1": {"Vzz_1e21_V_per_m2": -7.99, "asymmetry": 0.0, "Vzz_axis": "along c", "isotope": "75As", "quadrupole_coupling_size_MHz": 60.1, "highest_NQR_line_MHz": 30.0}, "As2": {"Vzz_1e21_V_per_m2": -6.81, "asymmetry": 0.0, "Vzz_axis": "along c", "isotope": "75As", "quadrupole_coupling_size_MHz": 51.2, "highest_NQR_line_MHz": 25.6}}}, "structure": {"cell": {"a": 4.303, "c": 8.752}, "sites": [["Sr", "2g", 0, 0, 0.2401], ["Ni", "1c", "1/3", "2/3", 0], ["Ag", "1f", "2/3", "1/3", 0.5], ["As", "1d", "1/3", "2/3", 0.5], ["As", "1e", "2/3", "1/3", 0]], "relaxed_in": "r²SCAN", "starting_structure": "a calculated one from the Open Quantum Materials Database"}, "ground_state": {"method": "r²SCAN", "program": "dft", "energy_above_hull_meV_per_atom": 68, "magnetic_order": "ferromagnetic", "kind_of_order_is_decided_in_this_method": false}, "notes_on_the_results": {"notes": ["In 10²¹ V/m², Vzz comes out as −0.55 (asymmetry 0.00) at Ni. That isn't given as a value, since it changes much with the k-points.", "By Löwdin's projections, As1's p orbital along the axis of Vzz holds 1.47 electrons, and the two across it 1.33 each on average; As2's p orbital along the axis of Vzz holds 1.43 electrons, and the two across it 1.29 each on average. These counts move charge from anions to cations, so they compare only between sites with like neighbours, and to about 0.03 electron. In our tests an imbalance of under 0.2 electron followed the gradient poorly.", "At Sr and Ag, a coarser mesh of k-points may change the gradient by up to a quarter, or by 0.04 × 10²¹ V/m² where it is small.", "The remaining notes are on the crystal's structure and ground state.", "The magnetic order is undecided, since the lowest states are too close to rank with confidence. DFT often gives a metal weak moments that the real one lacks, so this one's may not be real."]}, "run_times": {"this_property": ["r²SCAN single point with electric field gradients, 2 runs (6 atoms, spin-polarised): 58 s (1,800 k-points) and 76 s (3,610 k-points) on 16 vCPUs (AMD EPYC).", "r²SCAN single point (6 atoms, 864 k-points, spin-polarised): 1.8 min on 4 vCPUs (AMD EPYC).", "Together these used 43 vCPU-minutes."]}}